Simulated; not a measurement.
{"film": "organosilicate glass (SiCOH) with one methyl group to three Si", "guest": "Cu", "charge": "0", "method": "Plane-wave PAW DFT in our DFT code, at Γ, in fixed periodic cells with one added atom of the guest. Many starts were proposed by a learned potential, and r²SCAN found every structure here, with a cutoff of 330 eV, coarse grids and a held total spin. Energies are single points at those structures, with a free spin and the program's search for lower electronic states, in r²SCAN, r²SCAN+rVV10 and PBEsol at 570 eV, and in HSE06 and DD-PBE0 at 510 eV. (The cutoffs are smooth, and the program's warnings quote their upper ends, 10% higher.) Another method may prefer another site, spin or path than r²SCAN's. DD-PBE0 is PBE0 with 1/ε∞ of exact exchange, here 0.48. A full shell with a wide gap was tested for a magnetic state only in r²SCAN. There is no spin–orbit coupling, and no thermal or zero-point term. A cell's highest filled and lowest empty Kohn–Sham levels are given where they lie at the guest, shifted for its images, which can put them outside the gap.", "cells": "The film is modelled by 5 periodic cells, with no surface, which were chosen from 12 for a low energy and a wide gap. Each was built from chosen groups, with no dangling bond, by Wooten, Winer and Weaire's bond switching on our own rough springs, at a chosen 1.72 g/cm³, so its chemistry is assumed, and a deposited film has more defects. The learned potential PET-MAD-S 1.6 then relaxed each, with or without a brief anneal, and kept whichever of 60 or more local disturbances lowered it, and r²SCAN+rVV10 relaxed it to zero stress. This record uses 3 of them.", "check_against_measurements": "This film and charge haven't been checked. In the method's main check, which it missed, singly charged ions' barriers in SiO₂ and As₂Se₃ were about a quarter too low. Six looser comparisons were from 56% too low to 31% too high, and four disputed or doubtful measurements were missed by factors of 2 to 9.", "known_errors": "Cells' barriers scatter by a median 21% of their mean. A missed chain leaves a barrier too high, and a missed site too low. Searched twice as hard from another seed, 11 barriers under 2.8 eV moved by a mean of 7% (37% at worst). Higher ones are usually too high: 11 moved by a mean of 12% (39% at worst), mostly downwards. The RPA, at r²SCAN's structures, differed from 113 full shells' barriers by a mean of 4%, and VASP's r²SCAN from 14 barriers by 1%. In cells four times as large, 9 barriers at charge +1 moved by a mean of 1.4%, and 3 other saddles weren't found again. Real films have rarer and deeper traps, and other defects, than a few small cells do.", "film_alone": {"atoms_in_a_cell": {"Si": 30, "C": 10, "O": 55, "H": 30}, "density_g_per_cm3": 1.79, "r²SCAN_permittivity_at_Γ_as_a_median_of_three_cells": {"static": 3.27, "optical": 2.07}, "gap_at_Γ_eV": {"r²SCAN": 6.36, "r²SCAN+rVV10": 6.22, "PBEsol": 5.68, "HSE06": 7.25, "DD-PBE0": 10.12}}, "definitions": "A cell's barrier is the highest top on the lowest chain of hops found that takes the guest from its lowest site to a site at least 10 Å away, and counts from the lowest site. The search, in r²SCAN, pulled the guest from the low sites in many directions, ran elastic bands between some of them, converged the saddles that mattered, and relaxed to both sides of each. The other methods were run only at the first site and r²SCAN's one or two highest tops, so they can miss their own highest. It's that atom's own barrier, with no field and no other defect. The charge is the whole cell's, and the barrier has no correction for its images. The film's strain energy is that of its atoms as they stand, with the guest taken away, over the untouched film. Its lasting change compares the last site with the first, each emptied and relaxed. Two of the film's atoms count as bonded up to 0.33 Å over their covalent radii's sum, unless both are Si, Ge, B or P and they share two or more N, O or C neighbours. A bond is listed as broken or made only if their distance also changes by over 0.5 Å, and a metal's contacts with metals, Si or Ge aren't listed.", "this_charge's_mean_energy_over_the_stablest_at_mid-gap_eV": {"r²SCAN": 1.24, "HSE06": 1.59}, "mean_barrier_eV": {"r²SCAN": 0.52, "r²SCAN+rVV10": 0.55, "PBEsol": 0.42, "HSE06": 0.44, "DD-PBE0": 0.51}, "methods_spread_percent_of_r²SCAN's": 25, "methods_agree_on_the_cells'_order": true, "rates": {"about": "log₁₀ of the rate a second of such a move, from each method's mean barrier, with an assumed prefactor of 10¹³ a second, no field, and the film and the charge unchanged. An error of 0.2 eV is 1.5 powers of ten at 400 °C.", "100 °C": {"r²SCAN": 6.0, "r²SCAN+rVV10": 5.6, "PBEsol": 7.3, "HSE06": 7.1, "DD-PBE0": 6.1, "r²SCAN's_slowest_and_fastest_cells": [0.5, 9.4]}, "400 °C": {"r²SCAN": 9.1, "r²SCAN+rVV10": 8.9, "PBEsol": 9.9, "HSE06": 9.7, "DD-PBE0": 9.2, "r²SCAN's_slowest_and_fastest_cells": [6.1, 11.0]}}, "by_cell": {"cell 1": {"search": "114 pulls and 14 bands met 45 sites and 17 converged saddles, in 4,899 force calls, until nothing was left to try.", "barrier_eV": {"r²SCAN": 0.38, "r²SCAN+rVV10": 0.42, "PBEsol": 0.28, "HSE06": 0.32, "DD-PBE0": 0.37}, "r²SCAN": {"lowest_site": {"film's_bonds_changed": "none", "neighbours_Å": "O 2.09", "guest's_Bader_charge_e": 0.1, "cell's_moment_μB": 1.0, "guest's_Hirshfeld_moment_μB": 0.61, "highest_filled_level": {"over_the_film's_valence_edge_eV": 3.94, "share_on_the_guest": 0.59}, "lowest_empty_level": {"over_the_film's_valence_edge_eV": 5.32, "share_on_the_guest": 0.5}, "film's_strain_energy_eV": 0.08, "atoms_within_3.6_Å_of_the_guest_xyz": "O 0.14 1.01 -1.82; H -0.61 -2.30 1.38; H -2.62 0.08 1.07; H -1.01 2.72 0.50; O 2.89 -0.76 -0.38; Si 0.18 -0.09 -3.05; O 1.01 -1.36 -2.58; Si -0.26 2.62 -1.83; C -1.45 2.96 -0.47; H -2.35 2.35 -0.60; O 0.95 1.83 2.76; H -1.24 -3.00 -1.20; O 2.12 -0.53 2.72; O 2.90 1.71 -0.96; O -0.38 -0.35 3.51"}, "highest_top": {"distance_from_the_lowest_site_Å": 5.4, "film's_bonds_changed_since_then": "none", "neighbours_Å": "H 2.02, O 2.19", "guest's_Bader_charge_e": 0.11, "cell's_moment_μB": 1.0, "guest's_Hirshfeld_moment_μB": 0.58, "highest_filled_level": {"over_the_film's_valence_edge_eV": 4.07, "share_on_the_guest": 0.52}, "lowest_empty_level": {"over_the_film's_valence_edge_eV": 5.23, "share_on_the_guest": 0.47}, "film's_strain_energy_eV": 0.12, "atoms_within_3.6_Å_of_the_guest_xyz": "H -1.97 -0.44 -0.02; O 2.13 -0.21 0.49; O 1.16 2.29 0.94; Si 2.43 1.43 0.33; H -0.29 -1.99 -2.17; C -2.95 -0.70 -0.46; Si 2.71 -1.53 -0.28; H 1.99 1.42 -2.08; H -0.21 -0.73 3.12; H -2.78 -0.97 -1.50; O 1.77 -2.80 0.08; H -1.02 -0.72 -3.15; H -1.96 -0.58 2.89; O 2.76 -1.24 -1.86"}, "hops": [{"top_eV": 0.37, "neighbours_at_the_top_Å": "H 2.15, O 2.15", "next_site_eV": 0.29, "neighbours_there_Å": "O 2.36", "guest_moves_Å": 4.7, "film's_largest_move_Å": 0.3, "lesser_sites_passed": 1}, {"top_eV": 0.38, "neighbours_at_the_top_Å": "H 2.02, O 2.19", "next_site_eV": 0.13, "neighbours_there_Å": "O 2.09", "guest_moves_Å": 4.0, "film's_largest_move_Å": 0.5, "lesser_sites_passed": 1}, {"top_eV": 0.25, "top_is": "the highest point of a pull or a band, as no saddle converged", "neighbours_at_the_top_Å": "H 2.02", "next_site_eV": 0.03, "neighbours_there_Å": "O 2.10", "guest_moves_Å": 5.3, "film's_largest_move_Å": 0.5, "lesser_sites_passed": 1}, {"top_eV": 0.26, "neighbours_at_the_top_Å": "O 2.55", "next_site_eV": 0.1, "neighbours_there_Å": "O 2.08", "guest_moves_Å": 4.3, "film's_largest_move_Å": 0.2, "lesser_sites_passed": 1}, {"top_eV": 0.19, "neighbours_at_the_top_Å": "none (the nearest is O at 2.65)", "next_site_eV": 0.04, "neighbours_there_Å": "O 2.10", "guest_moves_Å": 4.8, "film's_largest_move_Å": 0.2, "lesser_sites_passed": 2}], "film's_bonds_changed_at_the_end": "none", "lasting_change_in_the_film_eV": 0.0}}, "cell 2": {"search": "136 pulls and 17 bands met 53 sites and 10 converged saddles, in 5,076 force calls, of which the last 3,630 gained little or nothing.", "barrier_eV": {"r²SCAN": 0.26, "r²SCAN+rVV10": 0.32, "PBEsol": 0.2, "HSE06": 0.11, "DD-PBE0": 0.13}, "r²SCAN": {"lowest_site": {"film's_bonds_changed": "none", "neighbours_Å": "O 2.11", "guest's_Bader_charge_e": 0.07, "cell's_moment_μB": 1.0, "guest's_Hirshfeld_moment_μB": 0.69, "highest_filled_level": {"over_the_film's_valence_edge_eV": 3.81, "share_on_the_guest": 0.66}, "lowest_empty_level": {"over_the_film's_valence_edge_eV": 5.27, "share_on_the_guest": 0.57}, "film's_strain_energy_eV": 0.06, "atoms_within_3.6_Å_of_the_guest_xyz": "O 0.30 1.33 1.60; H -2.20 -1.07 -1.76; O 2.29 -0.28 1.95; Si -0.99 2.30 1.90; Si 1.58 0.99 2.60; H 2.17 -2.36 -0.29; O -2.29 1.36 2.13; O -3.17 1.30 -0.32; O 1.99 2.32 -1.75; O -1.32 3.28 0.67"}, "highest_top": {"distance_from_the_lowest_site_Å": 3.6, "film's_bonds_changed_since_then": "none", "neighbours_Å": "H 2.11, H 2.15", "guest's_Bader_charge_e": 0.09, "cell's_moment_μB": 1.0, "guest's_Hirshfeld_moment_μB": 0.66, "highest_filled_level": {"over_the_film's_valence_edge_eV": 2.94, "share_on_the_guest": 0.57}, "lowest_empty_level": {"over_the_film's_valence_edge_eV": 4.22, "share_on_the_guest": 0.54}, "film's_strain_energy_eV": 0.02, "atoms_within_3.6_Å_of_the_guest_xyz": "H 1.67 0.96 0.86; H 0.09 1.01 -1.90; H -1.73 -1.64 0.51; C 2.68 1.39 1.00; C -0.33 1.55 -2.76; H 0.20 -0.87 3.17; C -2.00 -2.47 1.17; H -1.20 2.11 -2.41; H -1.55 -2.29 2.15; H 3.40 0.60 0.77; H 2.80 2.20 0.27"}, "hops": [{"top_eV": 0.26, "neighbours_at_the_top_Å": "H 2.11, H 2.15", "next_site_eV": 0.07, "neighbours_there_Å": "O 2.10", "guest_moves_Å": 6.1, "film's_largest_move_Å": 0.2}, {"top_eV": 0.2, "neighbours_at_the_top_Å": "none (the nearest is H at 2.84)", "next_site_eV": 0.12, "neighbours_there_Å": "O 2.14", "guest_moves_Å": 2.1, "film's_largest_move_Å": 0.2}, {"top_eV": 0.25, "neighbours_at_the_top_Å": "none (the nearest is H at 2.45)", "next_site_eV": 0.07, "neighbours_there_Å": "O 2.08", "guest_moves_Å": 4.2, "film's_largest_move_Å": 0.2, "lesser_sites_passed": 1}, {"top_eV": 0.18, "neighbours_at_the_top_Å": "none (the nearest is O at 2.87)", "next_site_eV": 0.08, "neighbours_there_Å": "O 2.14", "guest_moves_Å": 4.0, "film's_largest_move_Å": 0.1, "lesser_sites_passed": 1}], "film's_bonds_changed_at_the_end": "none", "lasting_change_in_the_film_eV": 0.0}}, "cell 3": {"search": "139 pulls and 17 bands met 68 sites and 11 converged saddles, in 5,987 force calls, of which the last 4,068 gained little or nothing.", "barrier_eV": {"r²SCAN": 0.93, "r²SCAN+rVV10": 0.91, "PBEsol": 0.78, "HSE06": 0.89, "DD-PBE0": 1.02}, "r²SCAN": {"lowest_site": {"film's_bonds_changed": {"broken": {"C–H": 1}}, "neighbours_Å": "H 1.49, C 1.95, O 2.14", "guest's_Bader_charge_e": 0.58, "cell's_moment_μB": 1.0, "guest's_Hirshfeld_moment_μB": 0.51, "highest_filled_level": {"over_the_film's_valence_edge_eV": 2.87, "share_on_the_guest": 0.37}, "lowest_empty_level": {"over_the_film's_valence_edge_eV": 4.22, "share_on_the_guest": 0.44}, "film's_strain_energy_eV": 4.81, "atoms_within_3.6_Å_of_the_guest_xyz": "H 1.45 -0.26 -0.18; C -0.51 1.61 -0.98; O -1.67 -1.07 0.81; H -0.40 1.31 -2.03; H -1.57 1.73 -0.75; O -0.23 -0.41 2.94; Si -1.44 -1.36 2.46; Si 0.42 3.11 -0.59; Si -3.20 -0.81 0.24"}, "highest_top": {"distance_from_the_lowest_site_Å": 0.4, "film's_bonds_changed_since_then": "none", "neighbours_Å": "H 1.46, O 2.02", "guest's_Bader_charge_e": 0.29, "cell's_moment_μB": 1.0, "guest's_Hirshfeld_moment_μB": 0.43, "highest_filled_level": {"over_the_film's_valence_edge_eV": 4.53, "share_on_the_guest": 0.4}, "lowest_empty_level": {"over_the_film's_valence_edge_eV": 5.83, "share_on_the_guest": 0.27}, "film's_strain_energy_eV": 2.11, "atoms_within_3.6_Å_of_the_guest_xyz": "H 0.91 0.90 -0.71; O -1.61 -0.77 0.95; C -0.27 1.94 -0.96; H -1.27 1.87 -0.52; H -0.33 1.75 -2.03; O -0.18 -0.07 3.10; Si -1.36 -1.04 2.60; Si -3.14 -0.48 0.37; O -3.31 -0.35 -1.23; Si 0.55 3.50 -0.52"}, "hops": [{"top_eV": 0.93, "neighbours_at_the_top_Å": "H 1.46, O 2.02", "next_site_eV": 0.06, "neighbours_there_Å": "O 2.09", "guest_moves_Å": 2.0, "film's_largest_move_Å": 1.8}, {"top_eV": 0.18, "top_is": "a site with next to no barrier beside it", "neighbours_at_the_top_Å": "none (the nearest is O at 2.87)", "next_site_eV": 0.06, "neighbours_there_Å": "O 2.12", "guest_moves_Å": 3.0, "film's_largest_move_Å": 0.1, "lesser_sites_passed": 1}, {"top_eV": 0.37, "neighbours_at_the_top_Å": "O 2.05, H 2.12, H 2.17", "next_site_eV": 0.22, "neighbours_there_Å": "O 2.17", "guest_moves_Å": 6.6, "film's_largest_move_Å": 0.2, "lesser_sites_passed": 3}, {"top_eV": 0.42, "neighbours_at_the_top_Å": "O 2.26, O 2.42", "next_site_eV": 0.06, "neighbours_there_Å": "O 2.12", "guest_moves_Å": 7.3, "film's_largest_move_Å": 0.2, "lesser_sites_passed": 4}], "film's_bonds_changed_at_the_end": {"made": {"C–H": 1}}, "lasting_change_in_the_film_eV": 0.0}}}, "run_times": ["further relaxations at one charge, in r²SCAN at the searches' cutoff, in our DFT code, 3 runs (126 atoms): 88 to 97 s each on one H200.", "a stretch of the search for hops, in r²SCAN at the searches' cutoff, in our DFT code, 3 runs (126 atoms): 973 to 1,150 s each on one H200.", "single points in r²SCAN, with the search for lower states, in our DFT code, 9 runs (125 to 126 atoms): 128 to 472 s each on 8 vCPUs (AMD EPYC).", "single points in r²SCAN, then r²SCAN+rVV10, then PBEsol, with the search for lower states, in our DFT code, 8 runs (126 atoms): 160 to 234 s each on 8 vCPUs (AMD EPYC).", "single points in HSE06, then DD-PBE0, with the search for lower states, in our DFT code, 8 runs (126 atoms): 24 to 33 s each on one H200.", "relaxations of the film with the guest taken out, in r²SCAN at the searches' cutoff, in our DFT code, 3 runs (125 atoms): 122 to 250 s each on 4 vCPUs (Intel Xeon).", "bands that could complete a lower chain, in r²SCAN at the searches' cutoff, in our DFT code (126 atoms): 57 s on one H100."]}